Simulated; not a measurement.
{"formula": "AgCrUS4", "space_group": "Imma", "property": "band gap", "method": {"name": "HSE06, without phonons or spin–orbit coupling", "program": "dft", "known_error": "We have no test on such magnets, and in our tests on four magnetic dioxides of actinides HSE06 missed the measured gap by 0.3 eV on average."}, "notes": ["The least direct gap is taken within one spin.", "HSE06 can open a false gap in a magnetic chalcogenide, pnictide or intermetallic compound of V, Cr, Fe, Co or Ni that is really a metal, or make a real gap far too wide: in one of our tests three times the measured one.", "HSE06 with spin–orbit coupling isn't set up here for magnets.", "Spin–orbit coupling, which is left out, splits a partly filled f shell, and may change this gap markedly.", "Coordinates of k are in the reciprocal axes of the conventional cell.", "The remaining notes are on the crystal's structure and ground state.", "A partly filled 5f shell has several states in r²SCAN, and a calculation can end in one that is up to 0.1 eV per atom above the lowest, with another gap and another ranking of the magnetic orders.", "The ground state's moments on uranium are the spins alone, without the orbital moments that spin–orbit coupling brings. The real moments on uranium, and their order, may be quite different, or they may vanish.", "r²SCAN puts the filled 5f levels of uranium too high and the empty ones too low, which can close a gap, and then makes its magnetic order unreliable.", "r²SCAN can give a metal moments that are too large, or that the real one lacks, and can choose the wrong order."], "caution": "Some of these results are doubtful; see the notes after them.", "structure": {"cell": {"a": 7.323, "b": 8.092, "c": 10.322}, "sites": [["Ag", "4e", 0, 0.25, 0.6618], ["Cr", "4c", 0.25, 0.25, 0.25], ["U", "4a", 0, 0, 0], ["S", "8h", 0, 0.0478, 0.2574], ["S", "8i", 0.2429, 0.25, 0.012]], "relaxed_in": "r²SCAN", "starting_structure": "a calculated one from the Alexandria database"}, "values": {"band_gap_eV": 1.05, "gap_type": "indirect", "valence_top_at": "Γ", "conduction_bottom_at": "zone-boundary point k = (0, 0, 1)", "least_direct_gap_eV": 1.33, "least_direct_gap_at": "zone-boundary point k = (0, 0, 1)", "band_gap_with_spin_orbit_eV": null}, "ground_state": {"method": "r²SCAN", "program": "dft", "energy_above_hull_meV_per_atom": 27, "band_gap_eV": 0.0, "band_gap_with_spin_orbit_eV": 0.0, "magnetic_order": "ferromagnetic"}, "notes_on_the_results": {"notes": ["Both edges belong to the majority spin.", "HSE06's state is the lower of two that were found with the d or f orbitals filled differently, by 18 meV per atom.", "The structure was relaxed as a metal's, since r²SCAN leaves it no gap.", "The remaining notes are on the crystal's structure and ground state.", "The gap depends on the magnetic order: on the k-points of the final runs in r²SCAN, an order with opposed spins at +19.6 meV per Cr or U atom has a gap of about 0.3 eV, where the given order has none.", "The ground state's bands, in r²SCAN, touch or overlap only slightly, and that functional can close a real gap.", "Spin–orbit coupling takes the ground state's density of states at the Fermi level from 0.06 to 0.09 per eV per atom."]}, "run_times": {"this_property": ["HSE06 single point with band energies (14 atoms, 4×4×4 k-mesh, bands at 2 k-points, spin-polarised): 7.2 min on 16 vCPUs (Intel Xeon).", "HSE06 single point with band energies (14 atoms, 4×4×4 k-mesh, bands at 2 k-points, spin-polarised): 6.0 min on 32 vCPUs (Intel Xeon).", "PBEsol+U single point, 6 runs (14 atoms, 2×2×2 k-mesh, spin-polarised): 14 to 45 s each on 4 vCPUs (Intel Xeon), summing to 2.6 min.", "PBEsol+U search for the lowest filling of the orbitals (14 atoms, 2×2×2 k-mesh, spin-polarised, light settings): 1.9 min on 4 vCPUs (Intel Xeon).", "Together these used 5.4 vCPU-hours."]}}